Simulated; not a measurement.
{"formula": "C12H7N2O7Pr", "space_group": "Cc", "property": "band gap under pressure", "method": {"name": "r²SCAN+rVV10, from cells of slightly less and more volume with the shape and atoms relaxed, at 0 K", "program": "our DFT code", "known_error": "In our tests of r²SCAN on nine mostly stiff crystals without moments, the gap's dE/d ln V was on average 1.0 eV from the measured one and its dE/dP 7 meV per GPa, though a soft crystal's error per GPa can be many times that; none of those tests used our PAW files with 4f in the core."}, "notes": ["With 4f held in the core, the band edges are those of the other electrons, and the real crystal may have a 4f level between them.", "The remaining notes are on the crystal's structure and ground state.", "Pr is calculated as trivalent, with its 4f electrons held in the core, so their moment and levels are left out. Its PAW file is pslibrary's, regenerated with an added f projector that was set by agreement with VASP.", "Pr's filled 4f level can really lie above the anions' bands, and narrow the gap greatly.", "The gap in r²SCAN+rVV10 is usually too narrow, unless a real 4f level lies inside it."], "structure": {"cell": {"a": 17.357, "b": 10.608, "c": 6.765, "beta": 111.05}, "sites": [["Pr", "4a", 0.0013, 0.2486, -0.0076], ["C", "4a", 0.006, 0.4438, 0.4026], ["C", "4a", 0.0743, -0.0013, 0.7901], ["C", "4a", 0.0882, 0.4561, 0.5761], ["C", "4a", 0.1348, 0.3504, 0.6671], ["C", "4a", 0.1525, 0.0752, 0.3409], ["C", "4a", 0.1918, 0.4055, 0.2732], ["C", "4a", 0.2113, 0.2711, 0.3284], ["C", "4a", 0.2128, 0.3682, 0.8141], ["C", "4a", 0.2295, 0.0207, 0.4461], ["C", "4a", 0.2437, 0.4901, 0.8682], ["C", "4a", 0.2926, 0.2202, 0.4235], ["C", "4a", 0.2992, 0.0926, 0.4846], ["O", "4a", 0.0064, 0.0549, 0.1912], ["O", "4a", 0.0813, 0.1116, 0.8526], ["O", "4a", 0.3188, 0.4997, 0.5139], ["O", "4a", 0.3586, 0.2881, 0.451], ["O", "4a", 0.4164, 0.2791, 0.0958], ["O", "4a", 0.4627, 0.0415, 0.3437], ["O", "4a", 0.4856, 0.1637, 0.8197], ["N", "4a", 0.1154, 0.4266, 0.1316], ["N", "4a", 0.1449, 0.1962, 0.284], ["H", "4a", 0.1097, 0.2572, 0.6202], ["H", "4a", 0.2332, 0.0771, 0.9944], ["H", "4a", 0.2522, 0.2897, 0.891], ["H", "4a", 0.3425, 0.4114, 0.5005], ["H", "4a", 0.36, 0.0527, 0.5636], ["H", "4a", 0.3927, 0.3634, 0.0621], ["H", "4a", 0.4389, 0.2572, -0.0125]], "relaxed_in": "r²SCAN+rVV10", "starting_structure": "a measured one from the Crystallography Open Database"}, "values": {"gap_slope_with_pressure_meV_per_GPa": -76.8, "gap_slope_with_log_volume_eV": 2.33, "least_direct_gap_slope_with_log_volume_eV": 2.29, "hydrostatic_bulk_modulus_GPa": 30.4}, "ground_state": {"method": "r²SCAN+rVV10", "program": "our DFT code", "energy_above_hull_meV_per_atom": 186, "band_gap_eV": 2.33, "magnetic_order_without_4f_moments": "none"}, "notes_on_the_results": {"notes": ["With 2% less and more volume (steps of 0.02 in ln V), and the shape and atoms relaxed, the pressure changes by +0.65 and −0.57 GPa, which is a bulk modulus of 30.4 GPa. Each 1% of volume changes a by 0.18%, b by 0.04% and c by 0.80%, and the angles too.", "The r²SCAN+rVV10 gap changes by −47 meV when squeezed and by +46 meV when stretched, so dE/d ln V is 2.33 eV and dE/dP is −76.8 meV per GPa.", "The least direct gap changes by −46 meV when squeezed and by +46 meV when stretched, so its dE/d ln V is 2.29 eV and its dE/dP is −75.6 meV per GPa."]}, "run_times": {"this_property": ["Our DFT code, r²SCAN+rVV10 relaxation in a fixed cell, 9 runs (58 atoms, 72 k-points): from 53 s (6 steps) to 3.5 min (10 steps) on 16 vCPUs, summing to 17 min.", "Our DFT code, r²SCAN+rVV10 single point with band energies, 3 runs (58 atoms, 24 k-points): from 28 s (bands at 43 k-points) to 32 s (bands at 42 k-points) on 16 vCPUs (AMD EPYC), summing to 89 s.", "Together these used 4.9 vCPU-hours."]}}